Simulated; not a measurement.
{"formula": "Ti3FeNi2", "space_group": "Cmmm", "property": "magnetic ground state among collinear orders", "method": {"name": "r²SCAN", "program": "dft", "known_error": "On metals of V to Ni other than oxides and halides in our tests, it told rightly whether a magnet has a net moment or is an antiferromagnet in 82 of 96, made strong magnets' net moments 14% too large on average, and gave moments to 13 of 22 that have no magnetic order. Its competing phases and elements may have used any of our builds. Put on one zero, their energies agreed within 0.13 meV per atom in nine of ten, but about one magnetic run in fifty ended in another state."}, "notes": ["The moments are spins alone, and a site's is that within a sphere whose radius is about 0.4 of its atom's shortest bond.", "A label such as Ti1 counts that element's sites, in the structure's order.", "r²SCAN puts the magnetic metals Cr, Fe and Co too low in energy beside many of their compounds, so one that has been made can seem unstable, most of all where that element is among its competing phases.", "Plain r²SCAN's moments in the antiferromagnetic metals that we tested were about right where the measured ones are large, but 1 to 2 μB too high where those are about 2 μB or less. Plain r²SCAN also gives moments, small or large, to many metals that have no magnetic order."], "caution": "Some of these results are doubtful; see the notes after them.", "structure": {"cell": {"a": 4.213, "b": 12.639, "c": 3.01}, "sites": [["Ti", "2a", 0, 0, 0], ["Ti", "4i", 0, 0.3373, 0], ["Fe", "2c", 0.5, 0, 0.5], ["Ni", "4j", 0, 0.1725, 0.5]], "relaxed_in": "r²SCAN", "starting_structure": "a calculated one from the Alexandria database"}, "values": {"magnetic_order": "antiferromagnetic", "kind_of_order_is_decided_in_this_method": true, "net_moment_μB_per_formula_unit": 0.0, "site_moments_μB": {"Ti1": [0.56, -0.56], "Ti2": [0.31, -0.31], "Fe": [1.71, -1.71], "Ni": [0.04, -0.04]}, "list_of_orders": [{"order": "the ground state's order (spins opposed in all of the Fe–Ti1 pairs at 2.59 Å, none of the Fe–Fe pairs at 3.01 Å, none at 4.21 Å, half of the Fe–Ti1 pairs at 6.50 Å and all of the Fe–Fe pairs at 6.66 Å)", "energy_meV_per_magnetic_atom": -18.9}, {"order": "spins opposed in all of the Fe–Ti1 pairs at 2.59 Å, none of the Fe–Fe pairs at 3.01 Å, none at 4.21 Å, all of the Fe–Ti1 pairs at 6.50 Å and none of the Fe–Fe pairs at 6.66 Å", "energy_meV_per_magnetic_atom": 0}, {"order": "spins opposed in none of the Fe–Fe pairs at 3.01 Å, all at 4.21 Å and half at 6.66 Å (no moment on Ti)", "energy_meV_per_magnetic_atom": 48}]}, "ground_state": {"method": "r²SCAN", "program": "dft", "energy_above_hull_meV_per_atom": 45}, "notes_on_the_results": {"notes": ["By their coarse meshes of k-points, the list's energies can be several meV off.", "Spins are parallel out to 6.02 Å, and opposed in all of the Fe–Fe pairs at 6.66 Å and in all at 7.31 Å. The spins form alternating (010) layers, 6.3 Å apart.", "This is the lowest state found from 16 collinear starts. The list's distances and energies, per Fe, are from rougher runs with fewer k-points, on the structure relaxed from parallel spins. With the full k-points, and relaxed only where that promised a gain, this state lies 23 meV per Fe below the state that parallel spins led to. Relaxing this order promised next to no gain, so its structure is the one to which the parallel start relaxed. Some spins of a parallel start turned over by themselves, so there is no relaxed parallel state to compare with. The list leaves out further states, from +110 up."]}}